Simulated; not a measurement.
{"formula": "RbPb2NpCl8", "space_group": "Pmmm", "property": "relaxed structure and formation energy", "method": {"name": "r²SCAN+rVV10", "program": "dft", "known_error": "On compounds of Pa to Cm in our tests, with or without rVV10, it missed over 50 measured formation enthalpies by 0.07 to 0.08 eV per atom and 147 volumes by 2.2% on average."}, "notes": ["A learned potential took the relaxation's first steps, and DFT finished it. No distortion of lower symmetry was looked for, except any that an order of spins or orbitals brings, so the crystal may be unstable against one.", "The values with spin–orbit coupling rest on a further run, with no atom moved and the spins started along c. All the others leave it out. With Pa to Cm we haven't tested the coupling's effect on the formation energy against measurement, and it can differ much between functionals and between programs.", "The hull is built from a list of measured and predicted phases of these elements, in the same method. Most of those were relaxed by a learned potential and then loosely by DFT, which in a few left the potential's cell as it was.", "In our tests the cohesive energies of Th to Cm missed by up to 1 eV per atom.", "Without spin–orbit coupling, which lowers free atoms of Tl, Pb, Bi and Po, the cohesive energy is too high.", "A label such as Cl1 counts that element's sites, in the structure's order.", "The formation energy is relative to bcc Rb, fcc Pb, α-Np and Cl₂ molecules.", "Our list of phases has no other structure of this formula, so none was compared.", "A partly filled 5f shell has several states in r²SCAN, and a calculation can end in one that is up to 0.1 eV per atom above the lowest, with another gap and another ranking of the magnetic orders.", "The moments on neptunium are the spins alone, without the orbital moment, which opposes the spin and is usually as large or larger. The real moments on neptunium, and their order, may be quite different, or they may vanish.", "Neptunium has no stable isotope, so this crystal is radioactive.", "With spin–orbit coupling a gap in r²SCAN+rVV10 is usually too narrow, so it needn't be nearer the real one than the gap without.", "r²SCAN+rVV10 can choose the wrong magnetic order, or give one to a crystal that really has none."], "caution": "Some of these results are doubtful; see the notes after them.", "values": {"formation_energy_eV_per_atom": -1.922, "energy_above_hull_meV_per_atom": 54, "cohesive_energy_eV_per_atom": 3.79, "band_gap_eV": 1.93, "gap_is_direct": true, "least_direct_gap_eV": 1.93, "density_g_per_cm3": 4.92, "volume_Å3_per_atom": 28.71, "magnetic_order": "ferromagnetic", "kind_of_order_is_decided_in_this_method": false, "net_moment_μB_per_formula_unit": 4.0, "formation_energy_with_spin_orbit_eV_per_atom": -1.846, "band_gap_with_spin_orbit_eV": 1.14, "dimensions_of_bonding": 3, "is_polar": false, "nearest_neighbours_Å": {"Np–Cl": 2.84, "Pb–Cl": 2.85, "Rb–Cl": 3.14}, "neighbours": {"Rb": "8 Cl (4 at 3.14 and 4 at 3.24 Å) [RbCl₈ cube]", "Pb": "8 Cl (2 at 2.85, 4 at 3.06 and 2 at 3.21 Å) [PbCl₈ cube]", "Np": "8 Cl (4 at 2.84 and 4 at 2.95 Å) [NpCl₈ cube]", "Cl1": "2 Pb at 2.85 Å (110° apart) and 2 Rb at 3.14 Å", "Cl2": "2 Np at 2.95 Å and 2 Pb at 3.21 Å", "Cl3": "1 Np at 2.84 Å, 2 Pb at 3.06 Å and 1 Rb at 3.24 Å"}, "lowest_mixture_of_other_formulas": [{"formula": "RbPb2Cl5", "space_group": "P2_1/c", "share_of_atoms": 0.667, "formation_energy_eV_per_atom": -1.698, "structure_is_by_analogy": true}, {"formula": "NpCl3", "space_group": "P6_3/m", "share_of_atoms": 0.333, "formation_energy_eV_per_atom": -2.533, "structure_is_from": "the Materials Project"}], "energy_above_that_mixture_meV_per_atom": 54}, "structure": {"cell": {"a": 4.982, "b": 7.111, "c": 9.724}, "sites": [["Rb", "1a", 0, 0, 0], ["Pb", "2t", 0.5, 0.5, 0.2396], ["Np", "1c", 0, 0, 0.5], ["Cl", "2o", 0.5, 0.2699, 0], ["Cl", "2p", 0.5, 0.2231, 0.5], ["Cl", "4u", 0, 0.2558, 0.2757]], "relaxed_in": "r²SCAN+rVV10", "before_relaxation": {"source": "a calculated one from the Alexandria database", "space_group": "P2/m", "cell": {"a": 6.74, "b": 9.061, "c": 6.861, "beta": 90.85}, "sites": [["Rb", "1a", 0, 0, 0], ["Pb", "2l", 0.5, 0.2481, 0.5], ["Np", "1b", 0, 0.5, 0], ["Cl", "2m", 0.2763, 0, 0.6231], ["Cl", "2n", 0.2493, 0.5, 0.6815], ["Cl", "4o", 0.2394, 0.2865, 0.1583]]}}, "notes_on_the_results": {"notes": ["The crystal's relaxation moved far from the starting structure.", "The crystal's relaxation began in space group P2/m with 12 atoms in the primitive cell, and ended within 0.03 Å of the higher symmetry of space group Pmmm.", "Through its 8 Cl, Pb shares edges with 4 Pb and 4 Np. Through its 8 Cl, Np shares edges with 8 Pb and 2 Np. That count leaves out Rb.", "The magnetic order is undecided, since the lowest states are too close to rank with confidence.", "The band gap is direct, at a point near k = (0.33, 0, 0.5). Both edges of the gap belong to the majority spin. The valence bands are as high at the zone-boundary point k = (0.5, 0, 0), to within 0.01 eV. The conduction bands are as low at the zone-boundary point k = (0.5, 0.5, 0), to within 0.01 eV. r²SCAN puts the filled 5f levels of neptunium too high and the empty ones too low, so the real gap may be much wider than r²SCAN's, as it was by 1.5 to 2 eV in our tests of three dioxides. Here k is in the reciprocal axes of the conventional cell.", "A run with spin–orbit coupling can settle in several states, so it was started both afresh and from the saved density of a run without the coupling. The start from the density gives the values with the coupling, since it ended 47 meV per Np atom below the fresh start, which had a gap of 1.20 eV. These starts can't rule out a still lower state. Each run that read the density was on the DFT code, and its time includes a repeat of the run that saved it."]}, "run_times": {"relaxation_and_ground_state": ["The learned potential PET-OMat, first guess at the structure, which DFT may not use (12 atoms): 12 s on 4 vCPUs (AMD EPYC).", "r²SCAN+rVV10 single point, 3 runs (12 atoms, spin-polarised): from 75 s (36 k-points, light settings) to 3.5 min (24 k-points) on 4 vCPUs (Intel Xeon), summing to 6.6 min.", "r²SCAN+rVV10 single point, 14 runs (spin-polarised, light settings): from 25 s to 4.5 min (both of those: 24 atoms, 16 k-points) on 16 vCPUs (Intel Xeon), summing to 16 min.", "r²SCAN+rVV10 relaxation, 6 runs (spin-polarised): from 95 s (12 atoms, 108 k-points, 2 steps) to 8.5 min (24 atoms, 60 k-points, 6 steps) on 16 vCPUs (Intel Xeon), summing to 28 min.", "r²SCAN+rVV10 single point with band energies, 3 runs (12 atoms, spin-polarised): from 35 s (16 k-points, bands at 17 k-points) to 88 s (120 k-points, bands at 45 k-points) on 16 vCPUs (Intel Xeon), summing to 3.1 min.", "r²SCAN+rVV10+SOC single point with band energies, 2 runs (12 atoms, 16 k-points): 8.4 min (bands at 17 k-points) and 13 min (with a search for the band edges over many further k-points) on 16 vCPUs (Intel Xeon).", "r²SCAN+rVV10+SOC single point with band energies, 2 runs (12 atoms, 16 k-points): 6.2 min (bands at 17 k-points) and 41 min (with a search for the band edges over many further k-points) on 4 vCPUs (Intel Xeon).", "Together these used 22 vCPU-hours."]}}